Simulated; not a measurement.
{"formula": "SiC", "space_group": "P6_3mc", "property": "point defect", "of": {"defect": "interstitial Si"}, "method": {"name": "HSE06 supercell at one k-point, with the atoms relaxed from where r²SCAN left them after a search in PBEsol, and corrected for its size", "program": "VASP 6.6.1, with our DFT code for the band gap and the permittivities, and pydefect 0.10.1 for the correction", "known_error": "This sort of defect wasn't checked systematically, but donors' levels deeper than 0.1 eV were 0.3 eV from measured ones on average, and anion vacancies' 0.5 eV; those tests had no relaxation in the hybrid."}, "notes": ["Charges from +4 to 0 were calculated, in a supercell of 144 atoms whose images lie 9.2 Å apart. There, at one mean-value k-point, away from Γ, VASP relaxed 58 defect structures with PBEsol, and then, with r²SCAN, the best at each charge that the defect held. A relaxation stops, often at its first step in the second functional, once it is predicted to gain under 4 meV more in the first or 8 meV in the second, and that gain is counted. One that runs out of steps may have up to 50 meV left. The size correction (after Kumagai and Oba) uses a static permittivity of 9.8 to 10.1 by axis.", "Each charge's spin was chosen in PBEsol, at a k-point that splits degenerate levels, so a higher one may be the true one. Only its likeliest places were calculated, so a lower one may have been missed. Only the nearest neighbours are listed, so longer bonds may be left out.", "The remaining notes are on the crystal's structure and ground state.", "The gap in r²SCAN is typically 20 to 30% too narrow, by our tests."], "caution": "Some of these results are doubtful; see the notes after them.", "values": {"host_band_gap_eV": 2.66, "further_charges_may_be_stable": true}, "structure": {"cell": {"a": 3.079, "c": 20.137}, "sites": [["Si", "2a", 0, 0, 0], ["Si", "2b", "1/3", "2/3", 0.1249], ["Si", "2b", "1/3", "2/3", 0.3751], ["Si", "2b", "1/3", "2/3", 0.75], ["C", "2a", 0, 0, 0.0938], ["C", "2b", "1/3", "2/3", 0.2186], ["C", "2b", "1/3", "2/3", 0.4688], ["C", "2b", "1/3", "2/3", 0.844]], "relaxed_in": "r²SCAN", "starting_structure": "a measured one from the Crystallography Open Database"}, "ground_state": {"method": "r²SCAN", "program": "our DFT code", "energy_above_hull_meV_per_atom": 0, "magnetic_order": "none"}, "notes_on_the_results": {"notes": ["VASP then relaxed the perfect cell and five of the defect's structures in HSE06, on the same lattice. The perfect cell's atoms hardly moved. The valence-band top is the perfect cell's highest level, moved by r²SCAN's step from its k-point to the true top, and the gap of 2.7 eV is HSE06's by our DFT code.", "With r²SCAN, VASP also ran the states that are stable or nearly so in a larger supercell, of 304 atoms whose images lie 13.4 Å apart, but at a charge of +3, a carrier that was held in the first cell didn't stay localised there. So they all keep the first cell's energies, of which that state's is less sure than usual.", "As the Fermi level rises through the gap, the defect's charge goes from +4 to +2, then 0. (+4/+2) lies 1.24 eV above the valence-band top and 1.42 eV below the conduction-band bottom. It takes more than one electron at once (negative U), and there the charge +3 lies 0.18 eV higher. (+2/0) lies 2.35 eV above the valence-band top and 0.31 eV below the conduction-band bottom. It takes more than one electron at once, but there the charge +1 lies 0.07 eV higher, so near that a negative U isn't shown. No negative state was found to be stable in the gap.", "Counting from the valence-band top, the study from r²SCAN's energies, in the same gap, has (+4/+2) at 1.28 eV; (+2/0) at 2.35 eV.", "At a charge of +2, it has 3 C at 1.86 Å. At a charge of 0, it has 3 C at 1.77 to 1.99 Å and 1 Si at 2.12 Å, and one Si atom has moved 1.1 Å away from it. At a charge of +4, it has 4 C at 1.82 Å.", "The defect's own relaxation in HSE06 gained 0.00 eV at +4, 0.00 eV at +3, 0.01 eV at +2, 0.01 eV at +1 and 0.02 eV at 0.", "The following capture's numbers are only for information, and aren't settled, since one of its two states isn't counted as stable. At a charge of +3 the defect can capture a hole from the valence-band top, which frees 1.42 eV. The atoms then move, by 0.6 amu^½ Å in mass-weighted distance, and give 0.16 eV to phonons, so the emission peaks at 1.26 eV. Of that relaxation, 0.06 eV is the correction for the cell's size, mostly for the ions' polarisation beyond it. The motion and its forces are only those within the cell. By the forces that set off that motion, the phonons' mean energy is 97 meV, and so the Huang–Rhys factor is 1.7. That makes the band 0.29 eV wide at half its height in the cold, and 0.30 eV at 300 K. The two states' parabolas cross 2.5 eV up, which is the classical barrier to capture without light. Any error in HSE06's gap passes into these energies. This capture is at the level (+4/+3), 1.42 eV above the valence-band top and 1.24 eV below the conduction-band bottom. That isn't among the levels above, since the state at a charge of +3 misses being stable by 0.18 eV where it comes nearest. In that state, with one unpaired electron and 37% of the atoms' spin on four Si and one C, it has 4 C at 1.83 Å.", "No run was made at a negative charge, since the search stops where PBEsol shows no level of the defect's own for more electrons, so such a state isn't ruled out.", "HSE06 often makes so wide a gap too narrow, by a few tenths of an eV or, in the widest, by over 2 eV, so levels may lie further from one edge or both than is given, and one just inside the true gap may be missed.", "The remaining notes are on the crystal's structure and ground state.", "One structure of this formula that might lie lower, SiC (a second form in space group R3m, with 98 atoms in its primitive cell), went uncalculated, so the energy above the hull may be too low."]}, "run_times": {"this_property": ["Our DFT code, r²SCAN single point (16 atoms, 128 k-points): 8 s on 4 vCPUs (AMD EPYC).", "Our DFT code, HSE06 single point (16 atoms, 128 k-points): 29 s on 16 vCPUs (AMD EPYC).", "Our DFT code, r²SCAN single point with band energies (16 atoms, 200 k-points, bands at 4 k-points): 8 s on 4 vCPUs (AMD EPYC).", "Our DFT code, r²SCAN DFPT Γ-point phonons, permittivity and Born charges with their ground state (16 atoms, 128 k-points, further k-points of its own for the field's response): 30 s on 16 vCPUs (AMD EPYC).", "pydefect, finite-size charge corrections, 55 runs: 2 to 5 s each on 4 vCPUs, summing to 2.7 min.", "Its runs, timed or not, include those on the perfect crystal, and the semilocal search for the defect's structures."]}}